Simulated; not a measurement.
{"formula": "Ba5TaN4F2", "space_group": "Amm2", "property": "band gap and magnetic moments under pressure", "method": {"name": "r²SCAN, from cells of slightly less and more volume with the shape and atoms relaxed, at 0 K", "program": "dft", "known_error": "In our tests of r²SCAN on nine mostly stiff crystals without moments, the gap's dE/d ln V was on average 1.0 eV from the measured one and its dE/dP 7 meV per GPa, though a soft crystal's error per GPa can be many times that, and those tests say nothing of a magnet's slopes."}, "notes": ["The slopes leave out spin–orbit coupling, which can change them.", "The remaining notes are on the crystal's structure and ground state.", "r²SCAN can choose the wrong magnetic order, or give one to a crystal that really has none."], "caution": "The crystal's structure or ground state is in some doubt; see the notes after the results.", "structure": {"cell": {"a": 7.868, "b": 10.44, "c": 6.377}, "sites": [["Ba", "2a", 0, 0, 0], ["Ba", "8f", 0.2746, 0.1765, 0.4835], ["Ta", "2b", 0.5, 0, 0.9932], ["N", "4c", 0.2984, 0, 0.1743], ["N", "4e", 0.5, 0.1542, 0.8146], ["F", "4d", 0, 0.2359, 0.7625]], "relaxed_in": "r²SCAN", "starting_structure": "a calculated one from the Alexandria database"}, "values": {"gap_slope_with_pressure_meV_per_GPa": null, "gap_slope_with_log_volume_eV": null, "least_direct_gap_slope_with_log_volume_eV": null, "log_moment_slope_with_log_volume": null, "hydrostatic_bulk_modulus_GPa": null}, "ground_state": {"method": "r²SCAN", "program": "dft", "energy_above_hull_meV_per_atom": 60, "band_gap_eV": 0.14, "band_gap_with_spin_orbit_eV": 0.15, "magnetic_order": "ferromagnetic", "kind_of_order_is_decided_in_this_method": false}, "notes_on_the_results": {"notes": ["Under pressure the structure rearranges, with atoms moving by up to 0.28 Å, so the numbers that follow may be far off, and don't count as results. With 1% less and more volume (steps of 0.01 in ln V), and the shape and atoms relaxed, in the same magnetic order, the pressure changes by +0.68 and −0.24 GPa, which is a bulk modulus of 46.0 GPa. Each 1% of volume changes a by 0.55%, b by 0.27% and c by 0.18%. The r²SCAN gap changes by +20 meV when squeezed and by −28 meV when stretched. Those make no single slope. The squeezed side alone gives a dE/d ln V of −1.99 eV and the stretched side −2.83, and neither counts as a result. The least direct gap changes by −14 meV when squeezed and by +107 meV when stretched. Those make no single slope. The squeezed side alone gives a dE/d ln V of 1.40 eV and the stretched side 10.72, and neither counts as a result. The integral of the spin density's size, which is 0.08 μB per atom, changes by +0.06% when squeezed and by −0.19% when stretched, so d ln m/d ln V is −0.12. The net moment changes by 0.000 and −0.001 μB per formula unit.", "The remaining notes are on the crystal's structure and ground state.", "The magnetic order is undecided, since a rougher run with opposed spins, which are slight within the atomic spheres, ended near or below parallel spins and wasn't followed up.", "In r²SCAN, a gap as narrow as this crystal's is often half the real one, or less."]}, "run_times": {"this_property": ["r²SCAN relaxation in a fixed cell, 8 runs (12 atoms, 144 k-points, spin-polarised): from 28 s (4 steps) to 82 s (7 steps) on 16 vCPUs (AMD EPYC), summing to 6.5 min.", "r²SCAN single point with band energies, 3 runs (12 atoms, 144 k-points, bands at 107 k-points, spin-polarised): 27 to 36 s each on 16 vCPUs (AMD EPYC), summing to 98 s.", "Together these used 2.2 vCPU-hours."]}}